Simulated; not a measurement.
{"formula": "Sr3Ca7Pd4", "space_group": "C2/m", "property": "plasma frequency and Fermi velocity", "method": {"name": "r²SCAN", "program": "The DFT code and BoltzTraP2 26.3.1", "known_error": "In our tests on 28 metals, its plasma frequencies missed the measured ones by 13% in the median and were mostly too high, most of all in the magnets Fe and FeSn, at 1.7 and 2.6 times the measured."}, "notes": ["BoltzTraP2 interpolated the bands from 2770 irreducible k-points. The sums over the Fermi surface are at 300 K, without spin–orbit coupling. The plasma frequency is Drude's, unscreened. All electrons are taken to have one mean free path λ, which isn't calculated. Correlations that make electrons heavier are left out."], "structure": {"cell": {"a": 18.83, "b": 4.545, "c": 11.978, "beta": 120.73}, "sites": [["Sr", "2a", 0, 0, 0], ["Sr", "4i", 0.3104, 0, 0.2915], ["Ca", "2c", 0, 0, 0.5], ["Ca", "4i", 0.1721, 0, 0.4227], ["Ca", "4i", 0.3178, 0, 0.9736], ["Ca", "4i", 0.4921, 0, 0.7367], ["Pd", "4i", 0.1129, 0, 0.8273], ["Pd", "4i", 0.3229, 0, 0.7229]], "relaxed_in": "r²SCAN", "starting_structure": "a calculated one from the Alexandria database"}, "values": {"plasma_frequency_eV": 2.17, "rms_fermi_velocity_1e5_m_per_s": 3.04, "resistivity_times_mean_free_path_1e-16_ohm_m2": 34.4, "lowest_plasma_frequency_eV": 1.91, "highest_plasma_frequency_eV": 2.33, "resistivity_times_mean_free_path_along_best_axis_1e-16_ohm_m2": 30.9, "resistivity_times_mean_free_path_along_worst_axis_1e-16_ohm_m2": 41.1}, "ground_state": {"method": "r²SCAN", "program": "dft", "energy_above_hull_meV_per_atom": 82, "magnetic_order": "none"}, "notes_on_the_results": {"notes": ["The plasma frequency is 2.33 eV along b, 2.23 at 17° from the normal to the bc plane and 1.91 at 17° from c, with a root mean square of 2.17. On their own k-mesh, these sums have 0.61 states per eV and atom at the Fermi level.", "The resistivity times λ is 30.9 × 10⁻¹⁶ Ω m² along b, 32.9 at 15° from the normal to the bc plane and 41.1 at 15° from c, with a harmonic mean of 34.4."]}, "run_times": {"this_property": ["r²SCAN single point with band energies, 11 runs (14 atoms, 108 k-points): from 17 s (bands at 143 k-points) to 2.2 min (bands at 923 k-points) on 16 vCPUs (Intel Xeon), summing to 11 min.", "BoltzTraP2, band interpolation and Boltzmann transport, 5 runs (14 atoms): from 2 s (7 bands, 58 irreducible k-points) to 51 s (8 bands, 2,770 irreducible k-points) on 4 vCPUs (AMD EPYC), summing to 62 s.", "Together these used 3.0 vCPU-hours."]}}